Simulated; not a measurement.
{"formula": "In3AlP4", "space_group": "P-43m", "property": "point defect", "of": {"defect": "interstitial H"}, "method": {"name": "DD-RSH-CAM supercell at one k-point, with the atoms held where r²SCAN left them after a search in PBEsol, and corrected for its size", "program": "VASP 6.6.1, with our DFT code for the band gap and the permittivities, and pydefect 0.10.1 for the correction", "known_error": "Hydrogen's levels were 0.13 eV from measured ones on average in eight semiconductors."}, "notes": ["Charges from +1 to −1 were calculated, in a supercell of 48 atoms whose images lie 10.0 Å apart. There, at one mean-value k-point, away from Γ, VASP relaxed eleven defect structures with PBEsol, and then, with r²SCAN, the best at each charge that the defect held. A relaxation stops, often at its first step in the second functional, once it is predicted to gain under 4 meV more in the first or 8 meV in the second, and that gain is counted. One that runs out of steps may have up to 50 meV left. The size correction (after Kumagai and Oba) uses a static permittivity of 11.7.", "VASP then ran DD-RSH-CAM on four of the defect's structures and on the perfect cell, with the atoms held. Those are the states that were stable in r²SCAN or might become so, and the hybrid hasn't tested any other charge. The valence-band top is the perfect cell's highest level, moved by r²SCAN's step from its k-point to the true top, and the gap of 2.1 eV is DD-RSH-CAM's by our DFT code. DD-RSH-CAM's share of exact exchange falls from 100% at short range to 11% at long range, which is the inverse of the crystal's electronic permittivity, and is half way between at 0.4 Å.", "Only its likeliest places were calculated, so a lower one may have been missed. Only the nearest neighbours are listed, so longer bonds may be left out.", "The remaining notes are on the crystal's structure and ground state.", "The gap in r²SCAN is typically 20 to 30% too narrow, by our tests."], "values": {"host_band_gap_eV": 2.08, "stable_charges": [1, -1], "transition_levels": [{"charges": "+1/-1", "above_valence_band_eV": 1.43, "below_conduction_band_eV": 0.65}]}, "structure": {"cell": {"a": 5.793}, "sites": [["In", "3c", 0, 0.5, 0.5], ["Al", "1a", 0, 0, 0], ["P", "4e", 0.2386, 0.2386, 0.2386]], "relaxed_in": "r²SCAN", "starting_structure": "a calculated one from the Alexandria database"}, "ground_state": {"method": "r²SCAN", "program": "our DFT code", "energy_above_hull_meV_per_atom": 9, "magnetic_order": "none"}, "notes_on_the_results": {"notes": ["As the Fermi level rises through the gap, the defect's charge goes from +1 to −1. (+1/−1) lies 1.43 eV above the valence-band top and 0.65 eV below the conduction-band bottom. It takes more than one electron at once (negative U), and there the charge 0 lies 0.60 eV higher.", "Counting from the valence-band top, the study from r²SCAN's energies, in HSE06's gap of 2.0 eV, has (+1/−1) at 1.29 eV. That puts (+1/−1) 0.72 eV below HSE06's conduction-band bottom.", "At a charge of +1, it has 1 P at 1.41 Å. At a charge of −1, it has 1 Al at 1.71 Å."]}, "run_times": {"this_property": ["Our DFT code, r²SCAN DFPT permittivity and Born charges with their ground state (8 atoms, 5×5×5 k-mesh, further k-points of its own for the field's response): 28 s on 4 vCPUs (AMD EPYC).", "Our DFT code, RPA@r²SCAN dielectric matrix at one q-point with its ground state (8 atoms, 4 k-points, 811 empty bands, 150 eV screening cutoff): 12 s on 16 vCPUs (AMD EPYC).", "Our DFT code, DD-RSH-CAM single point (8 atoms, 54 k-points): 16 s on 16 vCPUs (AMD EPYC).", "Our DFT code, DD-RSH-CAM's screened stand-in single point with band energies (8 atoms, 54 k-points, bands at 1 k-point): 23 s on 16 vCPUs (AMD EPYC).", "Our DFT code, r²SCAN single point (8 atoms, 54 k-points): 5 s on 4 vCPUs (AMD EPYC).", "Our DFT code, HSE06 single point with band energies (8 atoms, 54 k-points, bands at 1 k-point): 16 s on 16 vCPUs (AMD EPYC).", "Our DFT code, r²SCAN single point with band energies (8 atoms, 5×5×5 k-mesh, bands at 4 k-points): 6 s on 4 vCPUs (AMD EPYC).", "Our DFT code, r²SCAN DFPT Γ-point phonons, permittivity and Born charges with their ground state (8 atoms, 5×5×5 k-mesh, further k-points of its own for the field's response): 20 s on 16 vCPUs (AMD EPYC).", "pydefect, finite-size charge corrections, 19 runs: 2 to 3 s each on 4 vCPUs, summing to 42 s.", "Its runs, timed or not, include those on the perfect crystal, and the semilocal search for the defect's structures."]}}